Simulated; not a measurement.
{"formula": "CaPb2PtO6", "space_group": "Cmmm", "property": "orbital make-up of the electronic states", "method": {"name": "r²SCAN, with Löwdin's projections of the states", "program": "our DFT code", "known_error": "In our tests on 61 crystals, our DFT code and VASP agreed within 0.05 eV on a centre and 1 point on a share nine times in ten, but another choice of orbitals often changes a share by 10 to 60% of itself, and typically moves a centre by 0.1 eV, or by 0.3 for an early metal's d and 0.7 for a metal's p."}, "notes": ["Our DFT code projects the states on free atoms' orbitals, made orthogonal by Löwdin's method, and our own script averages over energy, so counts and shares are approximate.", "A shell's centre is the mean energy of the middle 80% of its filled states, over all its element's atoms, and its marks are the means around their 10% and 90% points. Its count includes its share of the bonds, so a formally empty shell has one too.", "What a shell has below the lowest energy that is counted, as in the 2s bands of N, O and F, is left out, so its count can be short.", "Energies are from the Fermi level, and states are counted down to −12 eV, or −17 for Pb 6s. A shell may have gaps between its marks, so its centre is a mean and needn't be a level. Weight in a distant band can pull a mark far out, and the centre too.", "Densities of states are of both spins, and are converged to about 5%, except beside narrow peaks and in dips. Those at the Fermi level are averaged over about 0.1 eV, so beside a steep edge they take in its tail.", "The rest of the states lies in shells that aren't named, such as most elements' outer s, or in no orbital, as between the atoms. Most metals' empty p shells aren't projected on, so their neighbours' counts and shares take in part of that weight.", "The empty d shell of Ca is projected on for the shares, and not for the counts.", "The d shell of Ca is wide enough to take in part of the neighbours' states, so its weight at the Fermi level can be too high.", "These states are calculated without spin–orbit coupling, which would split Pb 6p and Pt 5d."], "caution": "The crystal's structure or ground state is in some doubt; see the notes after the results.", "values": {"filled_shells": {"Pb 6s": {"electrons_per_atom": 1.1, "centre_eV": -8.12, "lower_mark_eV": -9.1, "upper_mark_eV": -3.0}, "Pb 6p": {"electrons_per_atom": 0.9, "centre_eV": -4.85, "lower_mark_eV": -6.4, "upper_mark_eV": -2.3}, "Pt 5d": {"electrons_per_atom": 8.2, "centre_eV": -2.26, "lower_mark_eV": -5.9, "upper_mark_eV": -0.3}, "O 2p": {"electrons_per_atom": 5.0, "centre_eV": -3.78, "lower_mark_eV": -6.6, "upper_mark_eV": -1.8}}, "states_at_the_fermi_level_per_eV_per_atom": 0.13, "mean_states_per_eV_per_atom_in_ranges_from_the_fermi_level": {"−1.5 to 0 eV": 0.46, "−0.3 to 0 eV": 0.32, "0 to 0.3 eV": 0.062, "0 to 1.5 eV": 0.13}, "shares_at_the_fermi_level_percent": {"Pt 5d": 64, "O 2p": 18, "Pb 6s": 4, "Ca 3d": 1, "the rest": 14}, "states_at_the_fermi_level_per_eV_per_atom_of_its_element": {"Ca 3d": 0.008, "Pb 6s": 0.023, "Pb 6p": 0.001, "Pt 5d": 0.8, "O 2p": 0.037}}, "structure": {"cell": {"a": 7.567, "b": 10.689, "c": 3.487}, "sites": [["Ca", "2a", 0, 0, 0], ["Pb", "4f", 0.25, 0.25, 0.5], ["Pt", "2b", 0.5, 0, 0], ["O", "4j", 0, 0.1508, 0.5], ["O", "8p", 0.1964, 0.3761, 0]], "relaxed_in": "r²SCAN", "starting_structure": "a calculated one, made by putting other elements into a structure from the Materials Project or the Crystallography Open Database and relaxing it with the learned potential PET-OMat"}, "ground_state": {"method": "r²SCAN", "program": "our DFT code", "energy_above_hull_meV_per_atom": 43, "magnetic_order": "none"}, "notes_on_the_results": {"notes": ["Within 1.5 eV of the Fermi level the density of states, per eV and atom and averaged over about 0.1 eV, is highest (0.76) at −0.40 eV. It stays above half of that from −1.08 to −0.18 eV. Within 1.5 eV of the Fermi level it is lowest (0.057) at +0.15 eV.", "The remaining notes are on the crystal's structure and ground state.", "The ground state's bands, in r²SCAN, touch or overlap only slightly, and that functional can close a real gap."]}, "run_times": {"this_property": ["Our DFT code, r²SCAN single point with density of states, 2 runs (10 atoms, 360 k-points, 2,299-point k-mesh for the density of states): 26 to 35 s each on 16 vCPUs (Intel Xeon).", "Of these, the runs added for the analysis of the shells (methods run: r²SCAN) used 9.3 vCPU-minutes.", "Of these, the runs added for the analysis of the Fermi level (methods run: r²SCAN) used 6.9 vCPU-minutes.", "A calculation may also rest on runs that weren't added for it."]}}